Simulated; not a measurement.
{"film": "amorphous In–Ga oxide (In:Ga = 1:2)", "defect": "an oxygen vacancy", "method": "Plane-wave PAW DFT in VASP 6.6.1, with the potentials In_d, Ga_d_GW, Zn, O and H, at 450 eV, in a periodic amorphous cell of about 72 metal atoms, made self-consistent at the one k-point (¼, ¼, ¼). Each run begins with a rough one in PBEsol, which in a charged cell gives a BRMIX warning, as it starts from neutral atoms. Every run is a single point at a structure that r²SCAN relaxed in our DFT code, in a cell that a learned potential had quenched. A defect's structure is a minimum from a search about one site. It needn't be the lowest there, nor its charge the stable one. The cell has one defect for about 100 O, and a uniform background cancels any charge. Its O are matched to the perfect film's by the least movement, which also names any vacant site, and a distance from the defect is from the nearest of that site and its H. r²SCAN and LAK are meta-GGAs, and HSE06 is a screened hybrid. A shift is a core electron's binding energy, as XPS sees it, less its element's mean in the perfect cell. An initial-state shift has no hole, and is that of the depth of r²SCAN's 1s level, for the metals too. A shift with the hole comes from the cost in total energy of taking an electron from one atom's O 1s, In 3d, Ga 2p or Zn 2p shell and out of the cell, while the valence electrons relax, without spin, and the atoms and the other core electrons are held. That cost less the 1s level's depth is set against its mean over eight O, or two atoms of that metal, drawn at random from the perfect cell, and the difference is added to the initial-state shift. A defect's cell is aligned with the perfect one on the levels of the half of the atoms that lie furthest from the defect. The atoms described are any hydroxyl's O, the nearest metal to any H on metal and, where electrons are trapped, the nearby metal or pair of metals whose spheres gain most s electrons in r²SCAN. Beside an H, those must also match the metals that hold the electrons in our DFT code. If that leaves no O or no metal, the most changed one is added, which is that within 4 Å whose 1s level the defect moves most, up or down. In, Ga and Zn count as bonded to O within 2.65, 2.35 and 2.5 Å, and to H within 2.45, 2.2 and 2.25, and H to O within 1.3.", "film's_making": "The film is modelled by 8 cubic, periodic and stoichiometric cells of 180 atoms, with no surface and no hydrogen of their own. A learned potential cooled each from a melt, at 10 K/ps from 1,900 to 700 K, at no pressure. r²SCAN relaxed the cells to zero pressure, though a cube keeps a shear stress of about 1 GPa, and aged them: it put a vacancy (neutral, and +2) or a proton at each O, or a hydride beside each metal atom, relaxed, undid that and relaxed again, and kept any form that was over 0.04 eV lower with no O–O or metal–metal bond. A wider search can still find lower ones. A sputtered or ALD film isn't made so, and its structure may differ.", "known_errors": "An initial-state shift can have the wrong sign beside a defect: in our first 450 or so defects, r²SCAN's hole added 0.4 to 1.0 eV at a hydroxyl, and took 0.3 to 1.0 eV from a metal with trapped electrons, 0.2 ± 0.1 from a hydride's metal and 0.1 ± 0.2 from an O beside a vacancy. Beside a charged defect that was alone, with no free carriers, the shifts would be roughly 0.2 eV higher for each positive charge and lower for each negative one, which can be 100% of them, and that isn't added. The few drawn atoms leave the zero of the shifts with a hole unsure by about 0.04 eV, or 8% of a shift of 0.5 eV. In five defects' cells, a cutoff of 600 eV or four k-points moved r²SCAN's shifts by at most 0.01 eV, or 2% of their mean size. Between gases, such shifts were within about 5% of those of PySCF with all electrons, though each metal had only two or three gases. No larger cell was tried, and no second code has repeated a film.", "lab_check": "Against hydroxyls' measured O 1s shifts in eight crystalline hydroxides and oxyhydroxides, r²SCAN's were 14% (0.16 eV) off on average, mostly too small, which passes our bar of 25%. LAK's and HSE06's were 12% off. In amorphous InGaZnO₄, ZnGa₂O₄ and ZnAl₂O₄, seven separations of O 1s from a metal's line, less the same in that metal's own oxide, were 92% (0.23 eV) off in r²SCAN, which misses that bar, though the sources themselves scatter by 0.1 to 0.3 eV. The shifts of metal–metal bonds in GaSe and InSe had the right sign and were 33% too small, but are too few for a test. No shift at a vacancy or a hydride was checked.", "series": "XPS shifts: oxygen vacancies in amorphous In–Ga oxide (In:Ga = 1:2)", "cell": {"name": "cell 6, site 160", "atoms_with_no_defect": "In24 Ga48 O108", "side_Å": 13.07, "film's_density_g/cm³": 5.82}, "charge": "0", "metals_about_the_vacant_site_in_the_perfect_film": "InGa3", "atoms_within_4_Å_of_the_defect_or_described_below,_by_their_numbers_in_this_cell,_xyz_in_Å": "the vacant site: 0.00 0.00 0.00; Ga 47: -0.72 0.38 1.40; Ga 64: -0.42 1.17 -1.11; Ga 52: 2.28 0.04 0.23; O 132: -1.20 -0.59 -2.19; O 120: 2.15 0.18 -1.57; In 23: -0.76 -2.33 -1.17; O 89: 1.94 1.20 1.59; O 110: 0.04 -2.72 0.75; O 127: 0.11 -0.51 2.86; O 121: 0.54 2.86 -0.48; O 163: -2.47 -0.11 1.71; O 141: -2.28 1.63 -1.11; O 74: -0.63 2.22 1.98; Ga 27: 1.04 2.79 1.30; O 112: 0.13 1.56 -2.93; O 156: 1.14 -2.42 -1.99; O 81: 2.80 -1.58 0.89; Ga 46: 2.08 -1.14 -3.00; In 2: -3.24 -0.02 -2.12", "atoms": [{"line": "O 1s of atom 120", "is": "the most changed O within 4 Å", "neighbours_(and_how_many_O_each_metal_has)": "Ga at 1.81 Å (4 O), Ga at 1.95 Å (5 O), In at 2.22 Å (6 O)", "from_the_defect_Å": 2.66, "in_the_perfect_film": "Ga at 1.83 Å (5 O), Ga at 1.93 Å (5 O), In at 2.16 Å (6 O)", "moved_from_there_Å": 0.07, "initial-state_shift_in_r²SCAN_eV": 0.12, "of_which_the_change_from_the_perfect_film_eV": 0.31, "shift_with_the_hole_eV": {"r²SCAN": -0.12, "LAK": -0.13, "HSE06": -0.12}}, {"line": "Ga 2p of atom 47", "is": "a metal with a share of the trapped electrons", "neighbours": "O at 1.84, 1.90 and 1.93 Å; nearest metal Ga at 2.64 Å", "from_the_defect_Å": 1.62, "in_the_perfect_film": "O at 1.80, 1.83, 1.86 and 1.90 Å; nearest metal Ga at 3.09 Å", "moved_from_there_Å": 0.29, "s_electrons_gained_in_r²SCAN": 0.07, "initial-state_shift_in_r²SCAN_eV": -0.22, "of_which_the_change_from_the_perfect_film_eV": -0.01, "shift_with_the_hole_eV": {"r²SCAN": -0.77, "LAK": -0.79, "HSE06": -0.79}}, {"line": "Ga 2p of atom 64", "is": "a metal with a share of the trapped electrons", "neighbours": "O at 1.92, 1.94, 2.04 and 2.21 Å; nearest metal Ga at 2.64 Å", "from_the_defect_Å": 1.66, "in_the_perfect_film": "O at 1.86, 1.87, 1.90 and 1.94 Å; nearest metal Ga at 3.00 Å", "moved_from_there_Å": 0.25, "s_electrons_gained_in_r²SCAN": 0.07, "initial-state_shift_in_r²SCAN_eV": 0.18, "of_which_the_change_from_the_perfect_film_eV": -0.1, "shift_with_the_hole_eV": {"r²SCAN": -0.36, "LAK": -0.34, "HSE06": -0.38}}], "other_atoms_within_4_Å": {"columns": "the atom (and its neighbours), its distance from the defect in Å, its initial-state shift in r²SCAN, and the change in that from the perfect film, in eV", "rows": ["Ga 52 (4 O, was 5 O) 2.29 0.37 0.26", "O 132 (In2Ga2, was In2Ga) 2.57 0.05 0.19", "In 23 (5 O, was 6 O) 2.72 0.06 -0.02", "O 89 (InGa2) 2.78 0.37 0.22", "O 110 (In2Ga) 2.82 -0.43 0.18", "O 127 (InGa2) 2.91 -0.40 -0.16", "O 121 (Ga3) 2.95 0.20 -0.20", "O 163 (InGa2) 3.00 -0.39 -0.17", "O 141 (InGa2) 3.02 -0.21 -0.27", "O 74 (Ga3) 3.04 -0.40 -0.21", "Ga 27 (4 O, was 5 O) 3.25 -0.06 -0.12", "O 112 (Ga3) 3.32 0.04 -0.18", "O 156 (InGa2) 3.33 -0.17 0.03", "O 81 (InGa2) 3.34 0.21 0.12", "Ga 46 (5 O) 3.83 0.04 0.11", "In 2 (6 O) 3.87 -0.39 0.00"]}, "initial-state_shifts_in_r²SCAN_of_the_cell's_107_O": {"mean_change_from_the_perfect_film_of_the_12_within_4_Å_eV": -0.01, "greatest_eV": {"here": 0.95, "at_the_same_sites_in_the_perfect_film": 0.97}, "number_over_+0.8_eV": {"here": 2, "at_the_same_sites_in_the_perfect_film": 2}}, "mean_seconds_for_one_hole_on_16_vCPUs,_with_the_last_two_starting_from_r²SCAN's_orbitals": {"the start in PBEsol": 259, "r²SCAN": 413, "LAK": 567, "HSE06": 3279}, "run_times": ["r²SCAN ground state, with core levels and field gradients, in VASP, 2 runs (179 to 180 atoms): 677 to 742 s each on 16 vCPUs (AMD EPYC, Intel Xeon).", "single points with a core hole in r²SCAN, then LAK, then HSE06, in VASP, 3 runs (179 atoms): 4,073 to 5,191 s each on 16 vCPUs (AMD EPYC, Intel Xeon).", "LAK ground state, with core levels and field gradients, in VASP (179 atoms): 1,137 s on 16 vCPUs (AMD EPYC).", "HSE06 ground state, with core levels and field gradients, in VASP (179 atoms): 4,163 s on 16 vCPUs (AMD EPYC)."]}